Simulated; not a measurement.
{"formula": "KAl2(PO4)2(OH)·4H2O", "space_group": "Pba2", "property": "spin–orbit splittings at the band edges", "method": {"name": "r²SCAN with spin–orbit coupling", "program": "dft", "known_error": "In our tests on 11 semiconductors with no atom heavier than tellurium, r²SCAN's split-off energies were typically 5% under the measured ones (in Carrier and Wei, arXiv:cond-mat/0403409), while its gaps are usually too narrow, and its spin splittings have had only one test against measurement (Sakano et al., arXiv:1205.3005)."}, "notes": ["The bands, and so the gap, were made self-consistent with spin–orbit coupling, with no atom moved.", "The remaining notes are on the crystal's structure and ground state.", "The gap in r²SCAN+rVV10 is typically 20 to 30% too narrow, by our tests."], "structure": {"cell": {"a": 9.239, "b": 9.784, "c": 5.455}, "sites": [["K", "2a", 0, 0, -0.0121], ["Al", "4c", 0.143, 0.3916, 0.0412], ["H", "2b", 0, 0.5, 0.3631], ["H", "4c", 0.0153, 0.7354, 0.3512], ["H", "4c", 0.1501, 0.2217, 0.3891], ["H", "4c", 0.2091, 0.8759, 0.4342], ["H", "4c", 0.2381, 0.5325, 0.4114], ["P", "4c", 0.1466, 0.6744, 0.7867], ["O", "2b", 0, 0.5, 0.1868], ["O", "4c", 0.0195, 0.3294, 0.8025], ["O", "4c", 0.0753, 0.2425, 0.2644], ["O", "4c", 0.1854, 0.7045, 0.5169], ["O", "4c", 0.2141, 0.5361, 0.8564], ["O", "4c", 0.202, 0.7867, 0.9573], ["O", "4c", 0.2288, 0.9519, 0.3199]], "relaxed_in": "r²SCAN+rVV10", "starting_structure": "a calculated one from the Materials Project"}, "values": {"r²SCAN_gap_without_the_coupling_eV": 5.75, "r²SCAN_gap_with_the_coupling_eV": 5.75, "valence_top_at": "Γ", "conduction_bottom_at": "Γ", "valence_spin_splitting_meV": 6, "valence_spin_splitting_coefficient_α_eV_Å": "under 0.05", "conduction_spin_splitting_meV": 0, "conduction_spin_splitting_coefficient_α_eV_Å": "under 0.05"}, "ground_state": {"method": "r²SCAN+rVV10", "program": "dft", "energy_above_hull_meV_per_atom": 0, "magnetic_order": "none"}, "notes_on_the_results": {"notes": ["Without the coupling, neither edge is a threefold level that lies clear of the other bands, so no split-off energy is given.", "Spins at the valence edge: the band's two branches lie 6.0 meV apart. The edge lies 0.113 Å⁻¹ from Γ, where time reversal makes them meet, and under 1 meV higher than the band there. Near Γ they have no splitting that is linear in k, or one with a coefficient under 0.05 eV Å. The fit gives about 0.031, which is too small to be resolved here.", "Spins at the conduction edge: the band's two branches lie within 1 meV of each other. Near Γ they have no splitting that is linear in k, or one with a coefficient under 0.05 eV Å."]}, "run_times": {"this_property": ["r²SCAN single point (54 atoms, 24 k-points): 36 s on 4 vCPUs (AMD EPYC).", "r²SCAN single point (54 atoms, 90 k-points): 17 s on 16 vCPUs (AMD EPYC).", "r²SCAN single point with band energies, 2 runs (54 atoms, 24 k-points): 16 s (bands at 4 k-points) and 43 s (bands at 58 k-points) on 16 vCPUs (AMD EPYC).", "r²SCAN+SOC single point with band energies (54 atoms, 24 k-points, with a search for the band edges over many further k-points): 2.7 min on 16 vCPUs (AMD EPYC).", "Together these used 66 vCPU-minutes."]}}